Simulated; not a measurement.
{"formula": "Ti2Mn2RhIrGa2", "space_group": "P-4m2", "property": "relaxed structure and formation energy", "method": {"name": "r²SCAN", "program": "dft", "known_error": "On alloys and other crystals with few anions or none in our tests, it missed measured formation enthalpies by 0.05 eV per atom and volumes by 1.5% on average. Its competing phases and elements may have used any of our builds. Put on one zero, their energies agreed within 0.13 meV per atom in nine of ten, but about one magnetic run in fifty ended in another state."}, "notes": ["A learned potential took the relaxation's first steps, and DFT finished it. No distortion of lower symmetry was looked for, except any that an order of spins or orbitals brings, so the crystal may be unstable against one.", "The values with spin–orbit coupling rest on a further run, with no atom moved and the spins started along c. All the others leave it out.", "The hull is built from a list of measured and predicted phases of these elements, in the same method. Most of those were relaxed by a learned potential and then loosely by DFT, which in a few left the potential's cell as it was.", "In our tests the cohesive energies of 22 transition metals missed by 0.4 eV per atom on average, and a compound carries its elements' errors in proportion.", "A label such as Mn1 counts that element's sites, in the structure's order.", "Our list of phases has no other structure of this formula, so none was compared.", "Its gap is called direct or indirect in the zone of the magnetic cell, which is twice as large as the crystal's primitive cell and folds its bands.", "r²SCAN can choose the wrong magnetic order, or give one to a crystal that really has none."], "caution": "Some of these results are doubtful; see the notes after them.", "structure": {"cell": {"a": 4.432, "c": 5.847}, "sites": [["Ti", "2g", 0, 0.5, 0.2503], ["Mn", "1a", 0, 0, 0], ["Mn", "1c", 0.5, 0.5, 0.5], ["Rh", "1b", 0.5, 0.5, 0], ["Ir", "1d", 0, 0, 0.5], ["Ga", "2g", 0, 0.5, 0.7524]], "relaxed_in": "r²SCAN", "before_relaxation": {"source": "a calculated one from the Open Quantum Materials Database", "space_group": "P-4m2", "cell": {"a": 4.256, "c": 6.019}, "sites": [["Ti", "2g", 0, 0.5, 0.2492], ["Mn", "1a", 0, 0, 0], ["Mn", "1c", 0.5, 0.5, 0.5], ["Rh", "1b", 0.5, 0.5, 0], ["Ir", "1d", 0, 0, 0.5], ["Ga", "2g", 0, 0.5, 0.7515]]}}, "values": {"formation_energy_eV_per_atom": -0.611, "energy_above_hull_meV_per_atom": 44, "cohesive_energy_eV_per_atom": 4.87, "band_gap_eV": 0.14, "gap_is_direct": false, "least_direct_gap_eV": 0.18, "density_g_per_cm3": 9.25, "volume_Å3_per_atom": 14.36, "magnetic_order": "antiferromagnetic", "kind_of_order_is_decided_in_this_method": true, "net_moment_μB_per_formula_unit": 0.0, "formation_energy_with_spin_orbit_eV_per_atom": -0.608, "band_gap_with_spin_orbit_eV": 0.13, "dimensions_of_bonding": 3, "is_polar": false, "nearest_neighbours_Å": {"Mn–Ga": 2.65, "Rh–Ga": 2.65, "Ti–Ir": 2.65, "Ti–Mn": 2.65}, "neighbours": {"Ti": "4 Mn (2 at 2.65 and 2 at 2.66 Å), 2 Ir at 2.65 Å, 2 Rh at 2.66 Å and 2 Ga at 2.91 and 2.94 Å", "Mn1": "4 Ga at 2.65 Å, 4 Ti at 2.66 Å and 2 Ir at 2.92 Å", "Mn2": "4 Ti at 2.65 Å, 4 Ga at 2.66 Å, 2 Rh at 2.92 Å and 4 Ir at 3.13 Å", "Rh": "4 Ga at 2.65 Å, 4 Ti at 2.66 Å and 2 Mn at 2.92 Å", "Ir": "4 Ti at 2.65 Å, 4 Ga at 2.66 Å and 6 Mn (2 at 2.92 and 4 at 3.13 Å)", "Ga": "4 Mn (2 at 2.65 and 2 at 2.66 Å), 2 Rh at 2.65 Å, 2 Ir at 2.66 Å and 2 Ti at 2.91 and 2.94 Å"}, "lowest_mixture_of_other_formulas": [{"formula": "Ti3RhIr2Ga3", "space_group": "P-62m", "share_of_atoms": 0.405, "formation_energy_eV_per_atom": -0.873, "structure_is_from": "OQMD"}, {"formula": "Mn3Ga", "space_group": "I4/mmm", "share_of_atoms": 0.285, "formation_energy_eV_per_atom": -0.172, "structure_is_from": "the Materials Project"}, {"formula": "Rh2TiGa", "space_group": "I4/mmm", "share_of_atoms": 0.16, "formation_energy_eV_per_atom": -0.951, "structure_is_from": "OQMD"}, {"formula": "Ti2MnIr", "space_group": "Fm-3m", "share_of_atoms": 0.14, "formation_energy_eV_per_atom": -0.682, "structure_is_from": "the Materials Project"}, {"formula": "Ti4MnGa3", "space_group": "I4/mcm", "share_of_atoms": 0.01, "formation_energy_eV_per_atom": -0.485, "structure_is_from": "our own calculations"}], "energy_above_that_mixture_meV_per_atom": 44}, "notes_on_the_results": {"notes": ["The formation energy is relative to ω-Ti (lower in r²SCAN than its usual form), antiferromagnetic δ-Mn (lower in r²SCAN than its usual form), fcc Rh, fcc Ir and α-Ga.", "Spin–orbit coupling changes the gap by at most a third, and on average narrows the direct gaps by under a third of the least one, so the bands are taken not to be inverted by it.", "Calculated moments can open a gap as narrow as this crystal's in one that is really a metal, as r²SCAN's do in TaSe₂, though a real gap may also be wider."]}, "run_times": {"relaxation_and_ground_state": ["The learned potential PET-OMat, first guess at the structure, which DFT may not use (8 atoms): 8 s on 4 vCPUs (AMD EPYC).", "r²SCAN single point, 2 runs (8 atoms, spin-polarised): 36 s (96 k-points) and 43 s (256 k-points, light settings) on 4 vCPUs (AMD EPYC).", "r²SCAN relaxation, 4 runs (spin-polarised): from 18 s (16 atoms, 75 k-points, 6 steps) to 66 s (16 atoms, 180 k-points, 7 steps) on 16 vCPUs (AMD EPYC), summing to 2.2 min.", "r²SCAN single point, 12 runs (spin-polarised): from 16 s (8 atoms, 256 k-points, light settings) to 59 s (16 atoms, 128 k-points, light settings) on 4 vCPUs (AMD EPYC), summing to 7.2 min.", "r²SCAN single point, 8 runs (spin-polarised): from 12 s (16 atoms, 128 k-points, light settings) to 45 s (16 atoms, 400 k-points) on 16 vCPUs (AMD EPYC), summing to 3.2 min.", "r²SCAN single point with band energies, 3 runs (16 atoms, 400 k-points, spin-polarised): from 42 s (bands at 39 k-points) to 55 s (bands at 97 k-points) on 16 vCPUs (AMD EPYC), summing to 2.5 min.", "r²SCAN single point with band energies (16 atoms, 75 k-points, bands at 12 k-points, spin-polarised): 35 s on 4 vCPUs (AMD EPYC).", "r²SCAN+SOC single point with band energies, 2 runs (16 atoms, 75 k-points): 27 s (bands at 12 k-points) and 37 s (with a search for the band edges over many further k-points) on 16 vCPUs (AMD EPYC).", "Together these used 3.0 vCPU-hours."]}}